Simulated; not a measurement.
{"subject": "Diffusion of one Ir adatom on Ir(111) under 3% of biaxial tension", "series": ["Adatoms on Ir(111) under 3% of biaxial tension, in which the adatom changes", "Ir adatoms on Ir(111), under strain, in which the biaxial strain changes"], "substrate": "The cell has Ir₆₄ and one adatom, in 11.17 × 11.17 Å at 60°, and is 22.1 Å high. It was cut from the fcc crystal (a = 3.834 Å in r²SCAN+rVV10), with close-packed rows along x, and its lowest 32 atoms are held. The clean slab was relaxed in each semilocal method, also from one random shake, which found nothing lower by over 0.02 eV. No other reconstruction was tried, whatever the real face does.", "method": {"r²SCAN+rVV10": "Plane-wave PAW in the DFT code, with a cutoff of 570 eV (the middle of a smooth one), 3 × 3 k-points centred on Γ, Gaussian smearing of 0.15 eV extrapolated to zero, and a dipole correction. Spin is collinear, with a free moment. Each site and saddle is converged to 0.03 eV/Å on DFT's own forces, and each saddle's DFT curvature along its path is negative or nearly zero, unless a doubt says otherwise. Forces had an SCF tolerance of 1e-6 eV an atom, which is looser than the default. Each energy had the default, and the program's search for lower electronic states.", "PBEsol": "Converged in the same way at its own lattice constant (-0.1%), with a cutoff of 420 eV. Its points began at r²SCAN+rVV10's, and it had no search of its own for other sites or paths.", "RPBE": "Converged in the same way at its own lattice constant (+1.4%), with a cutoff of 420 eV. Its points began at r²SCAN+rVV10's, and it had no search of its own for other sites or paths.", "search": "The learned potential PET-MAD-S v1.6.0 and then PET-OMAD-S v1.0.0, corrected to this case's 11 r²SCAN+rVV10 points, proposed the structures. From 6 unlike places it found 2 sites and traced 2 paths between sites, and 4 exchanges with one surface atom, of which DFT followed the lowest if it came within about 0.6 eV of the hops. Every energy here is DFT's, but which sites a saddle joins, and the stability of each point in other directions, rest on that corrected potential.", "left_out": "The energies have no zero-point or thermal part, and no spin–orbit coupling. The cell is neutral, and the surface has no defects but those named."}, "known_errors": ["No measurement on a strained, capped, alloyed or partly covered metal was compared. Against 87 measured barriers on flat faces, mostly of metals, r²SCAN+rVV10's median error is 26% (0.08 eV), more often too high than too low, which misses our mark of 20%. Between cases that share an adatom or a substrate and differ by over 0.1 eV, it has the right order in 169 of 186 pairs, with a mean error of 47% of the mean difference. The measurements have errors too, and those of different laboratories sometimes differ severalfold. On the 67 that all three have, the median errors are 25% in r²SCAN+rVV10, 26% in PBEsol and 19% in RPBE.", "Against 26 measured adsorption energies of metal atoms, nearly all on metals, r²SCAN+rVV10's median error is 26% (0.53 eV; always guessing the measured median gives 15%), and it binds too strongly in 21. That misses our mark of 10%.", "A harder search from other starts, begun on another potential, was made for 24 random cases of this sort. It changed none of 31 barriers by over 0.03 eV, and 2 more had a value in only one of the searches. Rearranged structures are only met by chance, and it met one over 0.1 eV below the usual search's lowest in 1 of those cases. In one its lowest site was 1.6 eV (20%) higher.", "In 15 random cases on flat metals, two more layers with a finer k-mesh and more vacuum changed barriers by a mean of 0.01 eV (2% of their mean size) and at most 0.03 eV, and adsorption energies by a mean of 0.04 eV (1% or less of their mean size) and at most 0.14 eV. In 1 case the larger cell gave no barrier. In one more the two cells' lowest sites were unlike structures, 2.8 eV apart.", "In 11 random cases on flat metals, a wider cell changed barriers by a mean of 0.01 eV (3% of their mean size) and at most 0.07 eV, and adsorption energies by a mean of 0.04 eV (1% of their mean size) and at most 0.11 eV. In one more the two cells' lowest sites were unlike structures, 1.1 eV apart."], "meanings": "An adsorption energy is from the clean slab and the free atom, and is negative where the atom binds. A barrier for hopping is the highest saddle on the lowest route that was found from the adatom's lowest site to a copy of it, less that site's energy. A structure counts as rearranged, and not as a site, if an atom of the slab has left its place, or if the adatom lies over 2 Å below where it would touch the slab from above (by covalent radii).", "doubts": ["Some of these results are doubtful; see the notes after them."], "energies_eV": {"barrier for hopping, in the easiest direction": {"r²SCAN+rVV10": 0.666, "PBEsol": 0.763, "RPBE": 0.685}, "adsorption energy": {"r²SCAN+rVV10": -6.068, "PBEsol": -6.78, "RPBE": -5.33}}, "agreement_between_methods": ["The barrier for hopping spans 0.097 eV among these 3 methods, or 14% of their mean size.", "The adsorption energy spans 1.450 eV among these 3 methods, or 24% of their mean size.", "They agree on the sign of each energy that more than one of them gives."], "rates_per_second": {"about": "At 25, 100, 250 and 400 °C, for crossing one copy of that saddle from the site that its barrier counts from, by transition-state theory with no tunnelling or recrossing. Every method takes r²SCAN+rVV10's prefactors, which treat the adatom alone, on a held slab, as a quantum harmonic oscillator. The prefactors haven't been checked against measurements, and an error of 0.1 eV in a barrier changes a rate 49-fold at 25 °C and 5.6-fold at 400 °C.", "hopping, in the easiest direction": {"prefactor": "3.4e12, 3.4e12, 3.4e12, 3.4e12 (from vibrations of 3.7, 3.7 and 4.4 THz at the site, and 3.7 and 4.6 THz across the saddle)", "r²SCAN+rVV10": "1.9e1, 3.5e3, 1.3e6, 3.5e7", "PBEsol": "4.4e-1, 1.7e2, 1.5e5, 6.6e6", "RPBE": "9.1e0, 1.9e3, 8.6e5, 2.5e7", "fastest_over_slowest": "44, 20, 8.6, 5.3"}}, "routes_in_r²SCAN+rVV10": {"barrier for hopping, in the easiest direction": "Routes of this height span the whole plane. On the corrected potential one of them has 2 moves, of 1.6 and 1.6 Å, and advances by (-1.4, 2.4) Å."}, "sites_and_saddles_in_r²SCAN+rVV10": {"lowest site": {"place": "an hcp hollow (above an atom of the second layer)", "nearest_neighbours_A": "3 Ir at 2.39", "height_over_the_clean_slab's_outermost_atom_A": 1.5, "most_displaced_atom_of_the_slab": "Ir, by 0.31 Å", "adatom's_Bader_charge_e": -0.06, "adatom's_Hirshfeld_moment_muB": 0.32, "cell's_moment_muB": 0.54, "change_in_the_work_function_eV": -0.27, "atoms_around_the_adatom_A": "Ir 0.00 0.00 0.00; Ir -1.66 0.96 -1.44; Ir 1.66 0.96 -1.44; Ir 0.00 -1.91 -1.44; Ir -2.81 -1.62 -1.49; Ir 2.81 -1.62 -1.49; Ir 0.00 3.24 -1.49; Ir 0.00 0.00 -3.57"}, "saddle of the hop": {"energy_over_the_lowest_site_eV": 0.666, "place": "a bridge", "nearest_neighbours_A": "2 Ir at 2.38", "height_over_the_clean_slab's_outermost_atom_A": 1.76, "most_displaced_atom_of_the_slab": "Ir, by 0.26 Å", "adatom's_Bader_charge_e": -0.06, "adatom's_Hirshfeld_moment_muB": 1.36, "cell's_moment_muB": 2.56, "change_in_the_work_function_eV": -0.4, "adatom's_rough_share_of_the_motion_along_the_path": 0.85, "atoms_around_the_adatom_A": "Ir 0.00 0.00 0.00; Ir 1.64 -0.07 -1.71; Ir -1.64 -0.07 -1.71; Ir 0.00 2.32 -1.69; Ir 0.00 -2.55 -1.70; Ir 0.00 -0.90 -3.85; Ir 2.83 2.34 -1.75; Ir -2.83 2.35 -1.75; Ir -2.81 -2.55 -1.76; Ir 2.81 -2.55 -1.76"}, "other site 1": {"energy_over_the_lowest_site_eV": 0.148, "place": "an fcc hollow (above no atom of the second layer)", "nearest_neighbours_A": "3 Ir at 2.38", "height_over_the_clean_slab's_outermost_atom_A": 1.53, "most_displaced_atom_of_the_slab": "Ir, by 0.30 Å", "adatom's_Bader_charge_e": -0.08, "adatom's_Hirshfeld_moment_muB": 0.8, "cell's_moment_muB": 2.05, "change_in_the_work_function_eV": -0.28, "atoms_around_the_adatom_A": "Ir 0.00 0.00 0.00; Ir -1.64 -0.95 -1.44; Ir 1.64 -0.95 -1.44; Ir 0.00 1.90 -1.44; Ir -2.84 1.64 -1.52; Ir 0.00 -3.28 -1.52; Ir 2.84 1.64 -1.52; Ir 1.37 0.79 -3.61; Ir 0.00 -1.59 -3.61; Ir -1.37 0.79 -3.61"}}, "clean_surface": {"work_function_eV": {"r²SCAN+rVV10": 5.58, "PBEsol": 5.58, "RPBE": 5.31}, "top_layer's_d_band_centre_from_the_Fermi_level_eV": {"r²SCAN+rVV10": {"Ir": -2.11}}}, "free_atom": {"moment_muB": {"r²SCAN+rVV10": 3.0, "PBEsol": 3.0, "RPBE": 3.0}}, "notes_on_the_results": {"doubts": ["For the clean slab, the program warned in r²SCAN+rVV10 that it couldn't rule out a lower magnetic state.", "For the lowest site, the program warned in r²SCAN+rVV10 that it couldn't confirm the electronic state as the lowest."]}, "run_times": ["r²SCAN+rVV10 relaxation of a bulk metal in the DFT code (1 atoms): 12 s on 8 vCPUs (AMD EPYC).", "r²SCAN+rVV10 relaxation of a clean slab (64 atoms): 1,536 s on 16 vCPUs (AMD EPYC).", "search for sites and paths on the learned potential PET-MAD-S v1.6.0 (65 atoms): 347 s on 8 vCPUs (AMD EPYC).", "r²SCAN+rVV10 single points that steer the search in the DFT code, 2 runs (65 atoms): 285 to 286 s each on 16 vCPUs (AMD EPYC).", "search for sites and paths on the learned potential PET-OMAD-S v1.0.0, corrected to the DFT points so far, 2 runs (65 atoms): 73 to 136 s each on 8 vCPUs (AMD EPYC, Intel Xeon).", "r²SCAN+rVV10 points that settle a minimum, and its search for lower states, in the DFT code, 2 runs (65 atoms): 851 to 2,071 s each on 16 vCPUs (AMD EPYC).", "r²SCAN+rVV10 points that settle a saddle, and its search for lower states, in the DFT code (65 atoms): 1,053 s on 16 vCPUs (AMD EPYC).", "r²SCAN+rVV10 single point of a clean slab, with the search for lower states, in the DFT code (64 atoms): 1,918 s on 16 vCPUs (AMD EPYC).", "r²SCAN+rVV10 states of a free atom in the DFT code (1 atoms): 242 s on 8 vCPUs (AMD EPYC).", "r²SCAN+rVV10 single points for the adatom's vibrations in the DFT code, 2 runs (65 atoms): 928 to 1,004 s each on 16 vCPUs (AMD EPYC).", "PBEsol relaxation of a bulk metal in the DFT code (1 atoms): 8 s on 8 vCPUs (AMD EPYC).", "PBEsol relaxation of a clean slab, 2 runs (64 atoms): 31 to 335 s each on 16 vCPUs (AMD EPYC).", "PBEsol single point of a clean slab, with the search for lower states, in the DFT code (64 atoms): 379 s on 16 vCPUs (AMD EPYC).", "PBEsol states of a free atom in the DFT code (1 atoms): 30 s on 8 vCPUs (AMD EPYC).", "PBEsol points that settle a minimum, and its search for lower states, in the DFT code, 2 runs (65 atoms): 436 to 444 s each on 16 vCPUs (AMD EPYC, Intel Xeon).", "PBEsol points that settle a saddle, and its search for lower states, in the DFT code (65 atoms): 444 s on 16 vCPUs (AMD EPYC).", "RPBE relaxation of a bulk metal in the DFT code (1 atoms): 9 s on 8 vCPUs (AMD EPYC).", "RPBE relaxation of a clean slab, 2 runs (64 atoms): 33 to 1,202 s each on 16 vCPUs (AMD EPYC, Intel Xeon).", "RPBE single point of a clean slab, with the search for lower states, in the DFT code (64 atoms): 307 s on 16 vCPUs (AMD EPYC).", "RPBE states of a free atom in the DFT code (1 atoms): 49 s on 8 vCPUs (AMD EPYC).", "RPBE points that settle a minimum, and its search for lower states, in the DFT code, 2 runs (65 atoms): 370 to 399 s each on 16 vCPUs (AMD EPYC).", "RPBE points that settle a saddle, and its search for lower states, in the DFT code (65 atoms): 484 s on 16 vCPUs (AMD EPYC)."]}